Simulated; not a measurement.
{"property": "adsorption energy", "adsorbate": "C2H6", "adsorbate_name": "ethane", "adsorbate_formula": "C2H6", "surface": "bare Cu₂O(111)", "series": ["Adsorption of ethyl compounds, EtX, on bare Cu₂O(111), changing the head group X", "Adsorption of C2H6 on bare oxides, changing the oxide"], "definition": "The energy of the slab with one adsorbate, less those of the relaxed clean slab and the free adsorbate, so that a negative one means binding. It has no zero-point, thermal or spin–orbit term.", "method": "Plane-wave PAW DFT, with a dipole correction and Gaussian smearing of 0.01 eV, extrapolated to none. r²SCAN+rVV10 relaxed the slabs at a cutoff of 570 eV with the Γ point. rev-vdW-DF2, RPBE-D3, HSE06-D3 and ωB97M-V are self-consistent single points on those structures, at 510 eV (570 for ωB97M-V). D3 is the dftd3 library's, with zero damping for RPBE and Becke–Johnson damping for HSE06. The free adsorbate is in a box, at Γ. The DFT code's cutoffs are the middle of a smooth edge, and its single points have its search for lower electronic states. The slab's runs have no spin, and that with the adsorbate was tested for a magnetic state.", "slab": "The slab was cut from the bulk crystal, with 4 trilayers, of which the lowest 2 are held. Its back is bare and relaxed. Its cell has 32 O and 64 Cu, and one adsorbate on one side, which is 0.81 per nm².", "search": "The learned potential PET-MAD with D3 proposed poses from 80 starts and 48 further moves. DFT took a few steps in 10 trials, and went on to relax 4. The search was for the whole molecule, and didn't look for its reactions, whose products may lie much lower. Starts were put in contact, so a barrier may lie between the gas and a structure here.", "known_errors": "Against 25 measured energies of small molecules on bare MgO, TiO₂ and ZnO, r²SCAN+rVV10 passed our check. It missed them by 0.12 eV on average (20% of their mean), always binding too strongly, and changes between like cases by 0.08 eV (23%). The other methods' errors in the energies were 9% in rev-vdW-DF2, 17% in RPBE-D3, 24% in HSE06-D3 and 19% in ωB97M-V. In 76 adsorptions of molecules on silicon and, less often, its oxide and nitride, mostly weak ones, the mean differences from our values corrected to CCSD(T) were 8% (0.05 eV) for r²SCAN+rVV10, 10% for rev-vdW-DF2, 12% for ωB97M-V, 15% for RPBE-D3 and 17% for HSE06-D3. In 70 random cases, two searches that were at least as thorough as this one differed by over 0.05 eV in five (by up to 1.2 eV, or about 50%), and in a sixth only one of them found a minimum with the molecule whole. So a lower structure is missed in a few per cent or more. In 25 cases, 1.3 to 2 times the area moved the energy by 0.02 eV on average (1%), and 0.19 at most. In 27 cases on nine crystalline faces, a slab half as thick again moved it by 0.01 eV on average (1%) and 0.08 at most, but on rutile TiO₂(110) the thickness moved it by up to 0.3 eV (12%).", "notes": ["This is the stoichiometric face, whose singly bonded Cu have sunk sideways, 1.6 Å from their sites, and move easily. A face without them may be more stable, and wasn't tried.", "Relaxed again without the adsorbate, the slab ended 0.11 eV below its first form in r²SCAN+rVV10, and the energies count from that lower one. The search was then made again on the lowered slab, and its counts are of that second one."], "adsorption_energy_eV": {"r²SCAN+rVV10": -0.49, "rev-vdW-DF2": -0.34, "RPBE-D3": -0.49, "HSE06-D3": -0.57, "ωB97M-V": -0.57}, "agreement": "The 5 functionals agree on the sign. They span 0.23 eV, or 47% of r²SCAN+rVV10's value.", "in_r²SCAN+rVV10": {"geometry": {"about": "A bond here is a distance within 0.4 Å of the sum of two covalent radii, or 0.3 Å with H.", "binding": "1 of its C is bonded to 1 Cu of the surface; 1 of its H is bonded to 1 Cu of the surface.", "bonds_to_the_surface": {"adsorbate C (which had bonds to 1 C and 3 H) to surface Cu (which had bonds to 1 O)": {"ang": [2.29], "bond_index_ICOBI": [0.1]}, "adsorbate H (which had bonds to 1 C) to surface Cu (which had bonds to 1 O)": {"ang": [1.85], "bond_index_ICOBI": [0.07]}}, "height_of_its_lowest_C_over_the_outermost_O_ang": 1.64, "its_most_changed_bonds_free_and_adsorbed_ang": {"C–H": [[1.091, 1.121], [1.091, 1.11], [1.091, 1.093], [1.091, 1.09]], "C–C": [[1.522, 1.52]]}, "largest_move_in_the_slab_but_for_H_ang": {"Cu": 0.63}, "shortest_distance_to_its_periodic_images_ang": 9.16}, "parts_of_the_energy_eV": {"straining_the_slab": 0.18, "straining_the_adsorbate": 0.06, "joining_the_two_in_those_shapes": -0.73}, "rVV10's_term_within_the_whole_eV": -0.22, "bader_charges_e": {"net_on_the_adsorbate's_atoms": 0.03, "at_its_closest_bonds_before_and_after": {"adsorbate C (which had bonds to 1 C and 3 H)": [0.06, -0.03], "adsorbate H (which had bonds to 1 C)": [-0.02, -0.03], "surface Cu (which had bonds to 1 O)": [0.33, 0.5]}}, "dipole_of_the_free_adsorbate_debye": 0.0, "shift_of_the_vacuum_level_on_adsorption_eV": -0.47, "structure": {"about": "In Å, from the slab's nearest atom, with z along the outward normal.", "cell_ang": [[11.965, 0.0, 0.0], [-5.982, 10.362, 0.0], [0.0, 0.0, 30.0]], "adsorbate": ["C -0.45 -0.26 2.23", "C -0.35 -1.59 2.97", "H 0.55 -0.02 1.77", "H -0.66 0.60 2.87", "H -1.28 -0.29 1.50", "H 0.42 -1.55 3.74", "H -0.10 -2.40 2.29", "H -1.30 -1.83 3.45"], "nearest_atoms_of_the_slab": ["Cu 0.00 0.00 0.00", "Cu 1.22 -2.32 -0.15", "Cu 2.62 0.14 -0.13", "O -0.33 -3.28 -0.42", "O 2.73 -1.55 0.50", "Cu -3.81 -0.57 -0.07", "Cu -2.23 2.14 0.01", "Cu -2.06 -2.76 -0.05", "Cu 0.85 2.46 -0.10", "O -3.65 -2.23 0.63", "O -0.74 2.94 0.62", "O -0.69 0.02 -1.76", "O -3.76 1.23 -0.46", "Cu -0.33 -5.08 0.01", "O 2.59 1.97 -0.43"]}}, "orbital_levels_from_the_vacuum_eV": {"about": "A thin slab's edges differ from a thick crystal's, and may be those of either face. An empty level within 1.2 eV of the vacuum is left out.", "r²SCAN+rVV10": {"free_adsorbate": {"highest_filled": -8.42}, "clean_slab_on_the_mesh": {"highest_filled": -5.04, "lowest_empty": -4.18}, "with_the_adsorbate_on_the_mesh": {"highest_filled": -4.58, "lowest_empty": -3.68, "shares_of_those_on_the_adsorbate": [0.0, 0.01]}}, "HSE06": {"free_adsorbate": {"highest_filled": -9.18}, "clean_slab_on_the_mesh": {"highest_filled": -5.63, "lowest_empty": -3.61}, "with_the_adsorbate_on_the_mesh": {"highest_filled": -5.21, "lowest_empty": -3.14, "shares_of_those_on_the_adsorbate": [0.0, 0.01]}}}, "runs_below": "They are those on the slab with its adsorbate, and any that ran out of memory. The references' had like inputs, and are left out with their warnings. The first steps were stopped after six on purpose, which the DFT code can call a failure.", "run_times": ["search for poses with the learned potential PET-MAD-S 1.6.0 and D3, 2 runs (104 atoms): 901 to 1,134 s each on 16 vCPUs (AMD EPYC, Intel Xeon).", "r²SCAN+rVV10 first steps from several poses in the DFT code, 6 runs (104 atoms): 203 to 983 s each on 8 vCPUs (AMD EPYC, Intel Xeon).", "r²SCAN+rVV10 relaxation, 8 runs (104 atoms): 47 to 1,580 s each on 8 vCPUs (AMD EPYC, Intel Xeon).", "r²SCAN+rVV10 single point, 5 runs (104 atoms): 300 to 768 s each on 8 vCPUs (AMD EPYC, Intel Xeon).", "rev-vdW-DF2 and RPBE single points (104 atoms): 97 s on 8 vCPUs (Intel Xeon).", "HSE06 single point (104 atoms): 847 s on 8 vCPUs (AMD EPYC).", "run in the DFT code that needed more memory: 2,006 s on 8 vCPUs (Intel Xeon).", "ωB97M-V single point (104 atoms): 1,668 s on 16 vCPUs (Intel Xeon)."]}